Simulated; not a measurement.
{"defect": "interstitial O", "place": "3.7 Å inside the electrode from interface 1", "stack": "amorphous ZrO₂ between Pt(111) electrodes", "series": ["Interstitial O, in a stack of amorphous ZrO₂ between Pt(111) electrodes, by its depth", "Interstitial O inside the electrode, for amorphous ZrO₂ between electrodes, by the electrode"], "model": "The clean cell has 210 atoms and an area of 101 Å², with sides of 10.0 and 10.0 Å. It repeats the electrode and the oxide with no vacuum, so it's a shorted capacitor with two interfaces, whose outer planes of metal are 19.4 Å apart. The electrode is 5 atomic planes of fcc Pt(111). It has r²SCAN's lattice. The oxide has its exact formula, with no further oxygen for the electrode. So thin a glass lies partly in layers along the electrodes. In r²SCAN this glass's bands lie about 0.5 eV higher in its middle than near its faces, which a charged defect feels, and which the given edges average out. The learned potential PET-MAD melted the oxide and cooled it over 19 ps to its bulk's density, with springs that kept the electrode whole and the layers from mixing. r²SCAN took the lowest of 2 such stacks, tried 14 local disturbances on it (none of the last round lowered it by over 0.06 eV), and relaxed its atoms and period. It is one model, and a real interface has many structures. A barrier comes from a straight line through the oxide's inner potentials, extended towards the metal, though in a glass they can bend. ", "method": "Plane-wave PAW DFT, with waves that fade out about a cutoff of 510 eV and end at 561, a shifted 2×2×1 k-mesh and 0.2 eV of Gaussian smearing, extrapolated to none. The meta-GGA r²SCAN relaxed all the atoms. The screened hybrid HSE06, the meta-GGA LAK and the GGA PBEsol are single points on its structures. Each functional's last run had a search for lower electronic states, and a free spin unless a note says otherwise. A hybrid gives the oxide the widest gap of these, and is the least suited to the metal. The learned potential PET-MAD tried it in 14 voids of this region, and relaxed 25 more starts around the best. r²SCAN relaxed 3 of the resulting forms. Before r²SCAN's lowest form was chosen, another learned potential relaxed 64 distortions of the best so far, and r²SCAN relaxed 3 of the new forms that it gave. The lattice is the clean stack's. Every formation energy includes r²SCAN's step to a 4×4×1 mesh, which is +0.17 eV. The oxide's band edges are its bulk's in the same functional, lined up by the potential at its inner atoms. A glass's lie in the tails of its bands. The cell is neutral, so any charge on the defect comes from the electrodes, whose Fermi level sets it. Every value is for this cell's 9.9 × 10¹³ defects per cm², with no correction to a lone defect. Inside the oxide that density favours smaller charges, lowers a positive defect's levels and raises a negative one's. No value has vibrations or temperature.", "known_errors": "Against 10 measured barriers for electrons, in stacks with stoichiometric interfaces, HSE06 was 1.34 eV off on average (42% of their size), mostly too low. That failed our check, as it did no better between like cases than predicting no change. Against 8 measured barriers for electrons, in stacks with oxidised interfaces, HSE06 was 0.80 eV off on average (25% of their size), mostly too low. That failed our check, as it did no better between like cases than predicting no change. A defect's shift of the barrier had the measured sign in 9 of 9 cases in HSE06, as a median over sites, though 7 of those medians were under 0.1 eV. No formation energy or size of a shift was checked. Where this model's barriers differ from a real gate's, a defect inside the oxide can take another charge there, and its energy differs by about its charge times that. In r²SCAN, doubling the cell's area (at one k-point) lowered the formation energies of charged defects inside the oxide by 0.07 to 0.21 eV in HfO₂ (four cases, averaging 3.5% of their mean size) and by 0.4 to 0.5 eV in SiO₂ (three, 23%). It moved two in amorphous Al₂O₃ by −0.1 and +0.7 eV, the second of which had rebuilt the small cell's glass, and two at an interface by up to 0.06 eV. A harder search, from other random starts, agreed within 0.02 eV in 22 of 23 sampled cases, and lowered one O vacancy in a glass by 1.4 eV (23%). Both used only PET-MAD. Further starts from another learned potential lowered 5 of 50 cases by over 0.1 eV, by a median of 0.4 eV (19%) and up to 4.8, and the method says whether this case had those. No search annealed, so a lower form can still be missed, above all in a glass.", "notes": ["The defect's forces on r²SCAN's structure reach 0.6 eV/Å in HSE06, so a relaxation of its own would lower that energy.", "With a free spin HSE06 makes a false magnet of this electrode (0.48 μB on its average atom), so its values here have no spin.", "With a free spin LAK makes a false magnet of this electrode (0.45 μB on its average atom), so its values here have no spin."], "conventions": "A formation energy exchanges atoms with O₂ molecules. Edges and peaks count from the Fermi level, and the near atoms' places from the defect, with z rising through the oxide from interface 1 to 2. The barrier runs from the Fermi level to the oxide's conduction edge. The bands' shift fades towards a far electrode because the two are shorted. The barrier's shift follows that of the bands back to the nearer interface, and a positive one raises the electrode's effective work function.", "formation_energy_eV": {"HSE06": 0.89, "LAK": 0.89, "r²SCAN": 0.91, "PBEsol": 1.06}, "electron_barrier_of_the_clean_interface_eV": {"HSE06": 2.93, "LAK": 2.4, "r²SCAN": 2.41, "PBEsol": 2.12}, "shift_of_that_barrier_eV": {"HSE06": -0.11, "LAK": -0.1, "r²SCAN": -0.11, "PBEsol": -0.1}, "agreement_of_the_functionals": {"formation_energy": "the same sign in all, with a spread of 0.17 eV, or 18% of its mean size", "shift_of_the_barrier": "the same sign in all, with a spread of 0.01 eV, or 10% of its mean size"}, "relaxed_structure": {"r²SCAN": {"bonds_angstrom": {"O211": {"Pt41": 1.99, "Pt38": 2.01, "Pt42": 2.01, "Pt56": 2.18}}, "new_bonds_between_host_atoms_angstrom": {"Pt73–O198": 2.22}, "broken_bonds_angstrom": {"Pt38–Pt42": 3.17, "Pt38–Pt56": 3.72, "Pt41–Pt42": 3.16, "Pt41–Pt56": 3.42, "Pt42–Pt56": 3.4, "Pt52–Pt56": 3.42, "Pt53–Pt56": 3.2, "Pt59–Pt73": 3.64, "Pt60–Pt73": 3.59}, "largest_move_of_a_host_atom_angstrom": {"within 5 Å": 0.96, "beyond": 0.23}, "near_atoms_angstrom": {"O211": [0.0, 0.0, 0.0], "Pt41": [0.4, -1.77, -0.83], "Pt38": [-1.78, 0.46, -0.8], "Pt42": [1.28, 1.27, -0.89], "Pt56": [0.45, -0.06, 2.13], "Pt53": [-1.95, 1.94, 1.44], "Pt57": [0.74, 2.67, 1.43], "Pt55": [-0.87, -2.67, 1.38], "Pt59": [1.9, -2.07, 1.41], "Pt60": [2.79, 0.79, 1.42], "Pt52": [-2.84, -0.68, 1.49], "Pt45": [3.07, -0.87, -0.82], "Pt39": [-0.82, 3.09, -0.84], "Pt37": [-2.39, -2.22, -0.88], "Pt28": [1.51, -0.38, -3.03], "Pt24": [-1.18, -1.11, -3.05], "Pt25": [-0.48, 1.56, -3.08]}}}, "other_minima_without_the_electronic_search": {"r²SCAN": [{"eV_higher": 0.17, "bonded_to": "four Pt"}, {"eV_higher": 0.22, "bonded_to": "four Pt"}, {"eV_higher": 0.37, "bonded_to": "four Pt"}, {"eV_higher": 0.44, "bonded_to": "four Pt"}, {"eV_higher": 0.48, "bonded_to": "four Pt"}]}, "electrons": {"HSE06": {"oxide_edges_nearest_the_defect_in_the_clean_stack_eV": {"valence": -2.14, "conduction": 2.93}, "bader_charges": {"O211": -0.82, "Pt41": 0.27, "Pt38": 0.27, "Pt42": 0.26, "Pt56": 0.19}, "their_changes_from_the_clean_stack": {"Pt41": 0.27, "Pt38": 0.26, "Pt42": 0.24, "Pt56": 0.17}, "shift_of_the_oxide's_bands_eV_by_distance_from_that_interface": {"4 Å": -0.06, "7 Å": -0.08, "10 Å": -0.08, "12 Å": -0.07, "16 Å": -0.05}}, "LAK": {"oxide_edges_nearest_the_defect_in_the_clean_stack_eV": {"valence": -1.7, "conduction": 2.4}, "bader_charges": {"O211": -0.87, "Pt41": 0.26, "Pt38": 0.27, "Pt42": 0.25, "Pt56": 0.2}, "their_changes_from_the_clean_stack": {"Pt41": 0.25, "Pt38": 0.25, "Pt42": 0.23, "Pt56": 0.16}, "shift_of_the_oxide's_bands_eV_by_distance_from_that_interface": {"4 Å": -0.06, "7 Å": -0.08, "10 Å": -0.07, "12 Å": -0.06, "16 Å": -0.04}}, "r²SCAN": {"oxide_edges_nearest_the_defect_in_the_clean_stack_eV": {"valence": -1.58, "conduction": 2.41}, "bader_charges": {"O211": -0.82, "Pt41": 0.25, "Pt38": 0.26, "Pt42": 0.24, "Pt56": 0.19}, "their_changes_from_the_clean_stack": {"Pt41": 0.24, "Pt38": 0.24, "Pt42": 0.23, "Pt56": 0.16}, "spin_on_the_near_atoms_muB": 0.0, "shift_of_the_oxide's_bands_eV_by_distance_from_that_interface": {"4 Å": -0.06, "7 Å": -0.08, "10 Å": -0.08, "12 Å": -0.06, "16 Å": -0.04}}, "PBEsol": {"oxide_edges_nearest_the_defect_in_the_clean_stack_eV": {"valence": -1.37, "conduction": 2.12}, "bader_charges": {"O211": -0.76, "Pt41": 0.23, "Pt38": 0.24, "Pt42": 0.23, "Pt56": 0.18}, "their_changes_from_the_clean_stack": {"Pt41": 0.23, "Pt38": 0.22, "Pt42": 0.22, "Pt56": 0.15}, "spin_on_the_near_atoms_muB": 0.0, "shift_of_the_oxide's_bands_eV_by_distance_from_that_interface": {"4 Å": -0.06, "7 Å": -0.07, "10 Å": -0.07, "12 Å": -0.06, "16 Å": -0.04}}}, "run_times": ["survey of an interstitial's places with the learned potential PET-MAD (211 atoms): 93 s on 16 vCPUs (AMD EPYC).", "search of the defect's forms with the learned potential PET-MAD (211 atoms): 143 s on 16 vCPUs (Intel Xeon).", "relaxation with r²SCAN, 7 runs (210 to 211 atoms): 99 to 433 s each on 16 vCPUs (AMD EPYC, Intel Xeon).", "single point with r²SCAN, 3 runs (210 to 211 atoms): 164 to 967 s each on 32 vCPUs (AMD EPYC, Intel Xeon).", "relaxations with a learned potential, and not DFT (211 atoms): 6 s on one shared H100.", "single point with r²SCAN (211 atoms): 14 s on one H100.", "single point with HSE06, 2 runs (210 atoms): 63 to 302 s each on one H200.", "single point with HSE06 (211 atoms): 64 s on one H100.", "single point with LAK (210 atoms): 1,994 s on 32 vCPUs (AMD EPYC).", "single point with LAK (210 atoms): 333 s on 16 vCPUs (AMD EPYC).", "single point with LAK (211 atoms): 20 s on one H100.", "single point with PBEsol (210 atoms): 248 s on 32 vCPUs (AMD EPYC).", "single point with PBEsol (211 atoms): 27 s on one H100."]}